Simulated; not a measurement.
{"formula": "Nb12Pd3In", "space_group": "Pmmm", "property": "orbital make-up of the electronic states", "method": {"name": "r²SCAN, with Löwdin's projections of the states", "program": "our DFT code", "known_error": "In our tests on 61 crystals, our DFT code and VASP agreed within 0.05 eV on a centre and 1 point on a share nine times in ten, but another choice of orbitals often changes a share by 10 to 60% of itself, and typically moves a centre by 0.1 eV, or by 0.3 for an early metal's d and 0.7 for a metal's p."}, "notes": ["Our DFT code projects the states on free atoms' orbitals, made orthogonal by Löwdin's method, and our own script averages over energy, so counts and shares are approximate.", "A shell's centre is the mean energy of the middle 80% of its filled states, over all its element's atoms, and its marks are the means around their 10% and 90% points. Its count includes its share of the bonds, so a formally empty shell has one too.", "Energies are from the Fermi level, and states are counted down to −12 eV, or −17 for Nb 4d, In 5s and In 5p. A shell may have gaps between its marks, so its centre is a mean and needn't be a level. Weight in a distant band can pull a mark far out, and the centre too.", "Densities of states are of both spins, and are converged to about 5%, except beside narrow peaks and in dips. Those at the Fermi level are averaged over about 0.1 eV, so beside a steep edge they take in its tail.", "The rest of the states lies in shells that aren't named, such as most elements' outer s, or in no orbital, as between the atoms. Most metals' empty p shells aren't projected on, so their neighbours' counts and shares take in part of that weight.", "These states are calculated without spin–orbit coupling, which would split In 5p."], "structure": {"cell": {"a": 5.193, "b": 5.197, "c": 10.463}, "sites": [["Nb", "2i", 0.2487, 0, 0], ["Nb", "2j", 0.2415, 0, 0.5], ["Nb", "2r", 0, 0.5, 0.1198], ["Nb", "2r", 0, 0.5, 0.3658], ["Nb", "4v", 0.5, 0.247, 0.2479], ["Pd", "1f", 0.5, 0.5, 0], ["Pd", "2q", 0, 0, 0.246], ["In", "1h", 0.5, 0.5, 0.5]], "relaxed_in": "r²SCAN", "starting_structure": "a calculated one, made by putting other elements into a structure from the Materials Project or the Crystallography Open Database and relaxing it with the learned potential PET-OMat"}, "values": {"filled_shells": {"Nb 4d": {"electrons_per_atom": 4.2, "centre_eV": -2.07, "lower_mark_eV": -4.4, "upper_mark_eV": -0.5}, "Pd 4d": {"electrons_per_atom": 9.0, "centre_eV": -4.01, "lower_mark_eV": -4.7, "upper_mark_eV": -2.1}, "In 5s": {"electrons_per_atom": 1.0, "centre_eV": -6.76, "lower_mark_eV": -7.6, "upper_mark_eV": -3.1}, "In 5p": {"electrons_per_atom": 2.3, "centre_eV": -2.89, "lower_mark_eV": -4.8, "upper_mark_eV": -1.1}}, "states_at_the_fermi_level_per_eV_per_atom": 1.24, "mean_states_per_eV_per_atom_in_ranges_from_the_fermi_level": {"−1.5 to 0 eV": 0.94, "−0.3 to 0 eV": 0.91, "0 to 0.3 eV": 1.29, "0 to 1.5 eV": 0.83}, "shares_at_the_fermi_level_percent": {"Nb 4d": 84, "Pd 4d": 8, "In 5p": 1, "the rest": 7}, "states_at_the_fermi_level_per_eV_per_atom_of_its_element": {"Nb 4d": 1.39, "Pd 4d": 0.52, "In 5s": 0.025, "In 5p": 0.24}}, "ground_state": {"method": "r²SCAN", "program": "our DFT code", "energy_above_hull_meV_per_atom": 50, "magnetic_order": "none"}, "notes_on_the_results": {"notes": ["Within 1.5 eV of the Fermi level the density of states, per eV and atom and averaged over about 0.1 eV, is highest (1.34) at +0.15 eV. It stays above half of that from −0.23 to +0.88 eV. Within 1.5 eV of the Fermi level it is lowest (0.43) at +1.15 eV."]}, "run_times": {"this_property": ["Our DFT code, r²SCAN single point with density of states (16 atoms, 196 k-points, 1,183-point k-mesh for the density of states): 99 s on 16 vCPUs (Intel Xeon)."]}}